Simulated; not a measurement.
{"formula": "SrMgIn11", "space_group": "C2/m", "property": "electric field gradients and quadrupole couplings", "method": {"name": "r²SCAN", "program": "dft", "known_error": "In our tests on 74 crystals, 83 quadrupole couplings of various elements lay typically 10% from the measured ones, and within 25% four times in five, though small ones can be far off."}, "notes": ["The gradients are for atoms at rest. Vzz is the tensor's principal value of largest size. A coupling is the size of eQVzz/h, for the isotope's tabulated quadrupole moment Q (Stone, IAEA, INDC(NDS)-0833, 2021). A site's number counts its element's sites in the structure's order.", "Spin–orbit coupling is left out, which can move the gradients at and beside In. In our tests it moved some heavy elements' by next to nothing, and Bi's in Bi₂Se₃ by over half."], "caution": "Some of these results are doubtful; see the notes after them.", "structure": {"cell": {"a": 5.997, "b": 14.085, "c": 8.819, "beta": 108.06}, "sites": [["Sr", "2a", 0, 0, 0], ["Mg", "2d", 0, 0.5, 0.5], ["In", "2c", 0, 0, 0.5], ["In", "4e", 0.25, 0.25, 0], ["In", "8j", 0.114, 0.3917, 0.2235], ["In", "8j", 0.1961, 0.1779, 0.3585]], "relaxed_in": "r²SCAN", "starting_structure": "a calculated one from the Alexandria database"}, "values": {"sites": {"Sr": {"Vzz_1e21_V_per_m2": 2.09, "asymmetry": 0.36, "isotope": "87Sr", "quadrupole_coupling_size_MHz": 15.4, "highest_NQR_line_MHz": 2.55}, "Mg": {"Vzz_1e21_V_per_m2": 0.69, "asymmetry": 0.39, "isotope": "25Mg", "quadrupole_coupling_size_MHz": 3.34, "highest_NQR_line_MHz": 0.974}, "In1": {"Vzz_1e21_V_per_m2": -6.72, "asymmetry": 0.76, "Vzz_axis": "towards a neighbouring Mg", "isotope": "115In", "quadrupole_coupling_size_MHz": 125, "highest_NQR_line_MHz": 19.9}, "In2": {"Vzz_1e21_V_per_m2": 6.81, "asymmetry": 0.2, "Vzz_axis": "at 80° to its shortest bond (to In)", "isotope": "115In", "quadrupole_coupling_size_MHz": 127, "highest_NQR_line_MHz": 21.1}, "In3": {"Vzz_1e21_V_per_m2": 5.42, "asymmetry": 0.54, "Vzz_axis": "at 75° to its shortest bond (to In)", "isotope": "115In", "quadrupole_coupling_size_MHz": 101, "highest_NQR_line_MHz": 16.5}, "In4": {"Vzz_1e21_V_per_m2": -7.74, "asymmetry": 0.22, "Vzz_axis": "at 34° to its shortest bond (to Mg)", "isotope": "115In", "quadrupole_coupling_size_MHz": 144, "highest_NQR_line_MHz": 24.0}}}, "ground_state": {"method": "r²SCAN", "program": "dft", "energy_above_hull_meV_per_atom": 57, "magnetic_order": "none"}, "notes_on_the_results": {"notes": ["At In1, a coarser mesh of k-points changes the gradient by 7%.", "By Löwdin's projections, In1's p orbital along the axis of Vzz holds 0.84 electrons, and the two across it 0.65 each on average; In2's p orbital along the axis of Vzz holds 0.56 electrons, and the two across it 0.66 each on average; In4's p orbital along the axis of Vzz holds 0.70 electrons, and the two across it 0.54 each on average. These counts move charge from anions to cations, so they compare only between sites with like neighbours, and to about 0.03 electron. In our tests an imbalance of under 0.2 electron followed the gradient poorly.", "At Sr and Mg, a coarser mesh of k-points may change the gradient by up to a quarter, or by 0.04 × 10²¹ V/m² where it is small."]}, "run_times": {"this_property": ["r²SCAN single point with electric field gradients, 2 runs (13 atoms): 22 s (300 k-points) and 33 s (640 k-points) on 16 vCPUs (AMD EPYC).", "r²SCAN single point (13 atoms, 300 k-points): 27 s on 16 vCPUs (AMD EPYC).", "Together these used 22 vCPU-minutes."]}}